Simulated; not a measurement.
{"material": "amorphous SiO₂/largely crystalline HfO₂ with an oxide layer of 75% Ba and 25% W", "family": "dipole layers between amorphous silica and largely crystalline hafnia", "design": {"dopant": "W", "codopant": "Ba", "share": 75}, "added_cations_1e14_per_cm2": {"Ba": 5.44, "W": 1.81}, "method": "Learned potentials made this structure. NEP89 quenched the two films, and PET-MAD relaxed them, and then, with every mass set to 25 u, melted the middle of the stack at 5000 K, held it at 3200 K for 4.5 ps, cooled it to 1400 K in 9 ps and then to 100 K, and relaxed it. r²SCAN at 500 eV (PAW, Γ point, dipole correction) then relaxed it for up to 12 steps, towards 0.12 eV/Å. Atoms tagged 0 stayed where the potentials put them, and those tagged 2 moved as one body. The undoped stacks' and crystalline oxides' values were calculated beforehand in the DFT code, with the same PAW files. A threshold shift is the vacuum step of a blank, which is the same stack with a layer of HfO₂, less this stack's.", "check_against_measurements": "This method missed its check: for six elements, differences between mean shifts were 0.32 V off, where 0.25 was allowed and predicting no change gives 0.44. That supports a large change's direction, and not its size. The other quantities are unchecked. No measured shift was compared for Ba. No measured shift was compared for W.", "limits": "There is no silicon channel, gate metal or fixed charge, and the layer was put at the interface by hand. The potentials have no explicit long-range electrostatics. PET-MAD's energies favour large dipoles more than r²SCAN's do, so it probably exaggerates differences between layers. The slab's free faces can set its gap. The melt's height is fixed by an assumed volume for each oxide, which the added thickness mostly repeats.", "note": "This is one small glass. Its step scatters from glass to glass by 0.6 to 1.2 V, depending on the layer, so only the mean of many is a prediction. A state's shares are as the DFT code divides it among the atoms, and another division would give other shares.", "zero_of_the_shifts": "The blank only adds HfO₂ to HfO₂, which should shift nothing, yet its vacuum step lies 0.26 ± 0.05 V from that of the stack with no layer, for an unknown cause. So the zero of these shifts is unsure by about that much, and those from the blank were mostly more negative than the measured ones.", "threshold_shift_of_all_cells_V": {"mean": -1.109, "standard_error": 0.077, "cells": 126, "mean_from_the_stack_with_no_layer": -0.844}, "r2SCAN": {"vacuum_step_hafnia_less_silica_eV": 1.015, "slab_gap_eV": 2.641, "highest_filled_state_shares": {"O": 0.93, "Si": 0.0, "Hf": 0.06, "W": 0.0, "Ba": 0.01}, "lowest_empty_state_shares": {"O": 0.68, "Si": 0.31, "Hf": 0.0, "W": 0.0, "Ba": 0.0}, "threshold_shift_V": -2.384, "largest_force_left_eV_per_angstrom": 0.095, "dopants": {"Ba": {"effective_coordination_number": 5.6, "oxygen_bond_angstrom": 2.718, "share_of_its_oxygens_on_Si": 0.41, "share_of_its_oxygens_on_Hf": 0.44}, "W": {"effective_coordination_number": 3.67, "oxygen_bond_angstrom": 1.783, "share_of_its_oxygens_on_Si": 0.0, "share_of_its_oxygens_on_Hf": 0.29}}, "Si_O_Si_bridges": 44, "oxygens_on_one_Si": 7, "O_O_bonds": 0}, "structure_from_the_learned_potentials": {"cell_angstrom": [10.5, 10.5, 30.0], "elements": "O O Si O O O O Si Si O O Si O O O Si O O Si Si Si O O Si O O O Si O O Si Si O O O O O Si Si O O O Si Si O O Si O O Si O O O O O O O O O Si O Si Si O O O O Si Si O O Si Hf O O O Hf Hf O O O Hf O Hf O Hf Hf O O Hf Hf O O O O Hf O O O O Hf Hf O Hf Hf O O O O O O O O O Hf Hf Hf Hf O O O O O Hf O O Hf O O O O Hf O O O Hf Hf O O O Hf O O O W O O O O O O Ba W O O Ba O Ba O Ba Ba Ba O O", "tags": "10001011101011000110110111110011001110110101000100010101111001010000100011221212111121222222212221121212211211221112122212211111111212221122122111111111111111111111", "positions_angstrom": [[9.593, 1.842, 11.127], [0.514, 7.755, 8.049], [7.578, 5.099, 6.087], [5.448, 2.96, 7.441], [0.612, 3.242, 9.591], [6.96, 9.418, 5.87], [8.306, 0.663, 14.342], [8.214, 2.741, 11.146], [2.807, 0.404, 9.564], [1.35, 4.02, 5.503], [1.432, 8.818, 12.304], [0.034, 3.964, 6.487], [1.34, 0.888, 10.057], [3.619, 8.856, 13.229], [3.249, 5.728, 5.733], [6.077, 6.374, 8.341], [7.47, 6.648, 5.513], [9.73, 6.307, 9.647], [0.036, 1.747, 9.848], [3.808, 7.034, 6.497], [4.186, 3.934, 11.33], [4.784, 2.77, 12.262], [5.039, 7.69, 5.668], [4.891, 1.739, 13.582], [8.341, 4.282, 10.702], [6.148, 2.324, 14.475], [7.292, 2.0, 10.034], [5.03, 6.911, 11.203], [6.71, 7.757, 7.774], [0.316, 5.029, 7.678], [7.548, 0.487, 9.524], [2.92, 8.878, 11.705], [4.504, 6.445, 7.871], [2.979, 3.756, 7.574], [3.686, 1.768, 14.595], [3.415, 10.212, 10.896], [8.611, 6.511, 12.108], [4.164, 3.02, 8.398], [9.307, 5.594, 11.047], [8.566, 3.332, 14.962], [4.05, 3.232, 5.25], [1.764, 5.682, 9.632], [5.555, 2.891, 5.835], [7.782, 2.145, 14.227], [9.461, 0.794, 8.681], [3.743, 1.508, 8.806], [9.966, 0.881, 7.151], [7.857, 9.855, 10.509], [0.534, 10.145, 6.839], [2.902, 4.169, 5.983], [2.411, 9.718, 8.578], [5.999, 6.527, 9.958], [6.595, 4.036, 5.323], [4.742, 5.408, 11.867], [0.008, 2.388, 6.875], [5.372, 0.217, 13.025], [5.78, 7.95, 12.257], [2.57, 3.84, 11.374], [3.588, 7.613, 10.902], [0.559, 6.25, 8.689], [9.084, 4.483, 5.921], [5.264, 9.115, 13.381], [1.488, 8.949, 7.493], [4.586, 3.804, 9.759], [8.576, 0.774, 6.341], [6.12, 1.372, 5.66], [6.996, 5.216, 7.622], [7.029, 0.372, 6.596], [1.306, 4.402, 10.561], [2.605, 8.134, 6.607], [6.599, 0.377, 8.22], [6.583, 7.89, 6.149], [1.711, 1.92, 19.159], [5.514, 9.025, 20.892], [6.529, 5.53, 24.742], [1.61, 0.282, 22.936], [4.332, 3.758, 20.574], [2.721, 9.029, 23.218], [5.693, 3.893, 18.902], [9.386, 3.78, 22.737], [2.896, 3.73, 19.1], [1.893, 5.776, 19.152], [8.309, 7.297, 19.22], [9.462, 3.716, 20.669], [4.086, 2.032, 24.706], [1.743, 9.054, 19.518], [0.134, 0.279, 24.323], [4.14, 0.283, 22.742], [9.335, 2.032, 24.697], [2.724, 2.032, 23.227], [7.97, 5.529, 23.214], [9.333, 5.535, 24.693], [6.53, 9.025, 24.742], [2.979, 1.987, 21.073], [1.277, 2.03, 24.75], [5.385, 0.276, 24.327], [4.137, 3.779, 22.743], [0.28, 9.027, 20.95], [0.243, 2.145, 20.528], [6.856, 3.777, 22.935], [4.438, 7.261, 20.64], [5.384, 7.277, 24.32], [2.985, 9.087, 21.107], [5.384, 3.778, 24.328], [7.972, 2.029, 23.22], [8.249, 5.498, 21.087], [3.049, 0.274, 18.995], [1.607, 3.78, 22.936], [2.99, 5.577, 21.028], [5.52, 5.48, 20.882], [9.384, 7.279, 22.731], [6.857, 0.278, 22.932], [0.201, 5.277, 20.237], [8.083, 7.127, 15.0], [6.943, 2.037, 19.098], [0.132, 3.78, 24.325], [6.966, 8.997, 19.423], [2.72, 5.532, 23.22], [1.276, 5.532, 24.744], [9.388, 0.284, 22.735], [0.59, 7.432, 19.039], [4.135, 7.277, 22.736], [6.529, 2.026, 24.746], [4.391, 0.324, 20.601], [8.239, 1.996, 21.063], [8.324, 3.791, 19.03], [9.615, 0.263, 20.594], [5.481, 2.066, 20.682], [0.776, 2.531, 17.576], [1.415, 6.976, 14.655], [5.758, 0.186, 19.046], [0.132, 7.279, 24.317], [8.258, 9.058, 21.08], [1.603, 7.28, 22.925], [4.087, 9.028, 24.692], [7.97, 9.028, 23.212], [6.953, 5.532, 19.391], [5.804, 7.234, 19.109], [6.854, 7.279, 22.925], [1.278, 9.026, 24.742], [9.69, 7.249, 20.579], [9.336, 9.03, 24.688], [4.085, 5.532, 24.698], [0.2, 9.473, 14.749], [1.735, 8.652, 14.426], [5.369, 6.302, 15.552], [6.983, 1.781, 17.221], [8.305, 0.221, 19.09], [7.689, 2.675, 12.625], [5.925, 8.817, 14.775], [2.746, 9.166, 15.77], [8.844, 9.072, 12.814], [6.776, 7.237, 16.187], [6.875, 8.753, 17.231], [0.512, 0.11, 18.992], [7.017, 5.152, 13.552], [0.191, 4.886, 11.612], [5.0, 0.159, 16.547], [7.352, 5.902, 17.268], [9.872, 4.696, 16.706], [3.813, 4.147, 16.545], [9.48, 0.675, 16.699], [1.796, 5.37, 17.278], [3.114, 7.44, 19.1]]}, "structure_after_r2SCAN": {"cell_angstrom": [10.5, 10.5, 30.0], "elements": "O O Si O O O O Si Si O O Si O O O Si O O Si Si Si O O Si O O O Si O O Si Si O O O O O Si Si O O O Si Si O O Si O O Si O O O O O O O O O Si O Si Si O O O O Si Si O O Si Hf O O O Hf Hf O O O Hf O Hf O Hf Hf O O Hf Hf O O O O Hf O O O O Hf Hf O Hf Hf O O O O O O O O O Hf Hf Hf Hf O O O O O Hf O O Hf O O O O Hf O O O Hf Hf O O O Hf O O O W O O O O O O Ba W O O Ba O Ba O Ba Ba Ba O O", "tags": "10001011101011000110110111110011001110110101000100010101111001010000100011221212111121222222212221121212211211221112122212211111111212221122122111111111111111111111", "positions_angstrom": [[9.6, 1.83, 11.132], [0.514, 7.755, 8.049], [7.578, 5.099, 6.087], [5.448, 2.96, 7.441], [0.625, 3.23, 9.584], [6.96, 9.418, 5.87], [8.438, 0.685, 14.323], [8.215, 2.718, 11.157], [2.812, 0.404, 9.568], [1.35, 4.02, 5.503], [1.495, 8.798, 12.276], [0.034, 3.964, 6.487], [1.34, 0.874, 10.051], [3.71, 8.868, 13.196], [3.249, 5.728, 5.733], [6.077, 6.374, 8.341], [7.47, 6.648, 5.513], [9.728, 6.288, 9.635], [0.041, 1.743, 9.86], [3.808, 7.034, 6.497], [4.2, 3.906, 11.329], [4.818, 2.736, 12.23], [5.039, 7.69, 5.668], [4.948, 1.612, 13.491], [8.36, 4.244, 10.668], [6.148, 2.198, 14.455], [7.294, 1.965, 10.045], [5.054, 6.878, 11.198], [6.71, 7.757, 7.774], [0.316, 5.029, 7.678], [7.55, 0.458, 9.534], [2.982, 8.879, 11.701], [4.504, 6.445, 7.871], [2.979, 3.756, 7.574], [3.694, 1.488, 14.419], [3.446, 10.217, 10.878], [8.59, 6.478, 12.086], [4.164, 3.02, 8.398], [9.3, 5.565, 11.036], [8.491, 3.385, 14.932], [4.05, 3.232, 5.25], [1.766, 5.676, 9.621], [5.555, 2.891, 5.835], [7.798, 2.124, 14.244], [9.461, 0.794, 8.681], [3.743, 1.508, 8.806], [9.966, 0.881, 7.151], [7.887, 9.798, 10.472], [0.534, 10.145, 6.839], [2.902, 4.169, 5.983], [2.411, 9.718, 8.578], [6.014, 6.487, 9.946], [6.595, 4.036, 5.323], [4.742, 5.382, 11.854], [0.008, 2.388, 6.875], [5.522, 0.158, 12.844], [5.836, 7.889, 12.231], [2.581, 3.822, 11.361], [3.638, 7.618, 10.875], [0.559, 6.25, 8.689], [9.084, 4.483, 5.921], [5.355, 9.095, 13.329], [1.488, 8.949, 7.493], [4.588, 3.804, 9.747], [8.576, 0.774, 6.341], [6.12, 1.372, 5.66], [6.996, 5.216, 7.622], [7.029, 0.372, 6.596], [1.315, 4.395, 10.56], [2.605, 8.134, 6.607], [6.599, 0.377, 8.22], [6.583, 7.89, 6.149], [1.766, 1.783, 19.126], [5.58, 8.902, 20.874], [6.593, 5.405, 24.722], [1.674, 0.157, 22.916], [4.377, 3.639, 20.552], [2.785, 8.904, 23.198], [5.724, 3.791, 18.863], [9.451, 3.655, 22.718], [2.937, 3.601, 19.068], [1.932, 5.657, 19.149], [8.357, 7.18, 19.186], [9.506, 3.596, 20.664], [4.15, 1.907, 24.687], [1.794, 8.926, 19.519], [0.198, 0.153, 24.304], [4.204, 0.157, 22.722], [9.399, 1.906, 24.678], [2.788, 1.906, 23.207], [8.035, 5.404, 23.194], [9.398, 5.409, 24.674], [6.594, 8.9, 24.723], [3.037, 1.857, 21.036], [1.342, 1.905, 24.73], [5.449, 0.151, 24.307], [4.201, 3.654, 22.723], [0.342, 8.906, 20.948], [0.29, 2.038, 20.475], [6.92, 3.652, 22.916], [4.489, 7.145, 20.622], [5.448, 7.152, 24.301], [3.058, 8.965, 21.082], [5.449, 3.653, 24.308], [8.036, 1.904, 23.2], [8.306, 5.384, 21.061], [3.11, 0.149, 18.957], [1.671, 3.655, 22.917], [3.044, 5.448, 20.994], [5.581, 5.362, 20.865], [9.448, 7.153, 22.711], [6.921, 0.153, 22.913], [0.239, 5.133, 20.178], [8.12, 7.077, 14.985], [7.007, 1.91, 19.086], [0.196, 3.654, 24.306], [7.017, 8.882, 19.421], [2.785, 5.406, 23.201], [1.34, 5.407, 24.724], [9.452, 0.158, 22.716], [0.633, 7.314, 19.033], [4.199, 7.152, 22.717], [6.593, 1.901, 24.727], [4.443, 0.209, 20.585], [8.294, 1.872, 21.027], [8.366, 3.677, 19.011], [9.677, 0.144, 20.585], [5.541, 1.958, 20.652], [0.83, 2.34, 17.518], [1.743, 6.808, 14.496], [5.814, 0.075, 19.033], [0.196, 7.154, 24.298], [8.328, 8.924, 21.049], [1.668, 7.155, 22.906], [4.151, 8.902, 24.673], [8.035, 8.903, 23.193], [6.997, 5.41, 19.388], [5.848, 7.115, 19.072], [6.919, 7.154, 22.905], [1.342, 8.901, 24.723], [9.726, 7.137, 20.561], [9.4, 8.905, 24.668], [4.149, 5.407, 24.678], [0.201, 9.142, 14.756], [1.822, 8.522, 14.376], [5.408, 6.296, 15.536], [7.071, 1.661, 17.194], [8.36, 0.098, 19.079], [7.682, 2.65, 12.625], [6.035, 8.83, 14.712], [2.79, 9.082, 15.724], [8.797, 9.009, 12.903], [6.842, 7.154, 16.208], [6.924, 8.685, 17.211], [0.564, -0.022, 18.987], [7.017, 5.119, 13.588], [0.195, 4.878, 11.6], [5.01, 0.088, 16.559], [7.398, 5.792, 17.239], [9.91, 4.479, 16.791], [3.888, 4.141, 16.578], [9.549, 0.438, 16.723], [1.832, 5.256, 17.268], [3.161, 7.314, 19.081]]}, "run_times": ["melt and quench of 2 cells with the learned potential PET-MAD, 64 runs (164 atoms): 1,806 to 5,911 s each on 4 vCPUs (AMD EPYC, Intel Xeon).", "r²SCAN relaxation, 127 runs (164 atoms): 127 to 850 s each on 16 vCPUs (AMD EPYC, Intel Xeon).", "HSE06 single point, 4 runs (164 atoms): 457 to 719 s each on 16 vCPUs (AMD EPYC)."]}